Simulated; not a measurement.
{"formula": "LaInSb2", "space_group": "P4/mmm", "property": "Bader charges", "method": {"name": "r²SCAN+rVV10, with Bader's analysis of the density", "program": "our DFT code", "known_error": "In our tests on over 100 crystals, our DFT code's and VASP's mean charges of an element differed by 0.01 e in the median, and by about 0.3 e at most, in perchlorates, where our DFT code's match a calculation with all the electrons."}, "notes": ["A Bader charge is not an oxidation state: in a salt it's usually smaller, and in an alloy it also counts how the atoms share the space.", "Our own script averages the atoms' charges, and gives any maximum of the density on a bond between two like atoms of a non-metal or metalloid to those atoms.", "Electrons between the atoms, as in an electride, count as an atom's unless the density has a maximum there.", "The values leave out spin–orbit coupling."], "structure": {"cell": {"a": 4.979, "c": 4.454}, "sites": [["La", "1a", 0, 0, 0], ["In", "1c", 0.5, 0.5, 0], ["Sb", "2e", 0, 0.5, 0.5]], "relaxed_in": "r²SCAN+rVV10", "starting_structure": "a calculated one from the Alexandria database"}, "values": {"mean_charges_e": {"La": 1.44, "In": 0.06, "Sb": -0.75}, "mean_basin_volumes_Å3": {"La": 22.5, "In": 24.9, "Sb": 31.5}}, "ground_state": {"method": "r²SCAN+rVV10", "program": "our DFT code", "energy_above_hull_meV_per_atom": 139, "magnetic_order": "none"}, "run_times": {"this_property": ["Our DFT code, r²SCAN+rVV10 single point with Bader charges (4 atoms, 1,936 k-points): 42 s on 4 vCPUs (Intel Xeon)."]}}